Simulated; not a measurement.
{"formula": "CoNi7", "space_group": "P-6m2", "property": "Raman spectrum", "method": {"name": "harmonic modes at Γ, from force constants by displacements in r²SCAN", "program": "The DFT code, with our own scripts for the modes and their symmetries", "known_error": "In our tests on 8 metals, half of 23 measured Raman lines were met within 2.1%, but three were 13 to 15% off."}, "notes": ["The lines' areas aren't calculated.", "Scattering by magnons is left out.", "The k-points can move a metal's low modes far: in our tests a denser mesh raised one by half in one metal, and made a large imaginary one real in another.", "The remaining notes are on the crystal's structure and ground state.", "r²SCAN puts the magnetic metals Cr, Fe and Co too low in energy beside many of their compounds, so one that has been made can seem unstable, most of all where that element is among its competing phases.", "r²SCAN can give a metal moments that are too large, or that the real one lacks, and can choose the wrong order."], "caution": "Some of these results are doubtful; see the notes after them.", "values": {"lines_allowed_by_symmetry": 9, "strongest_line_cm-1": null, "strongest_line_percent_of_area": null, "strongest_line_efficiency_1e-9_per_cm_per_sr": null, "total_efficiency_1e-9_per_cm_per_sr": null, "lines": [{"frequency_cm-1": 124, "symmetry": "E′", "kinetic_energy_and_motion": "Ni 91%"}, {"frequency_cm-1": 148, "symmetry": "E′", "kinetic_energy_and_motion": "Ni 78%, Co 22%"}, {"frequency_cm-1": 157, "symmetry": "E″", "kinetic_energy_and_motion": "Ni 100%"}, {"frequency_cm-1": 190, "symmetry": "E′", "kinetic_energy_and_motion": "Ni 83%, Co 17%"}, {"frequency_cm-1": 226, "symmetry": "E″", "kinetic_energy_and_motion": "Ni 100%"}, {"frequency_cm-1": 258, "symmetry": "E′", "kinetic_energy_and_motion": "Ni 70%, Co 30%"}, {"frequency_cm-1": 261, "symmetry": "A1′", "kinetic_energy_and_motion": "Ni 100%"}, {"frequency_cm-1": 271, "symmetry": "A1′", "kinetic_energy_and_motion": "Ni 100%"}, {"frequency_cm-1": 283, "symmetry": "E′", "kinetic_energy_and_motion": "Ni 91%"}], "optical_modes_by_where_symmetry_allows_them": {"Raman": "2A1′ + 2E″", "infrared": "3A2″", "Raman and infrared": "5E′", "neither Raman nor infrared": "2A2′"}}, "structure": {"cell": {"a": 4.915, "c": 4.034}, "sites": [["Co", "1a", 0, 0, 0], ["Ni", "1d", "1/3", "2/3", 0.5], ["Ni", "3j", 0.4999, 0.5001, 0], ["Ni", "3k", 0.8335, 0.1665, 0.5]], "relaxed_in": "r²SCAN", "starting_structure": "a calculated one from the Alexandria database"}, "ground_state": {"method": "r²SCAN", "program": "dft", "energy_above_hull_meV_per_atom": 46, "magnetic_order": "ferromagnetic"}, "notes_on_the_results": {"notes": ["In r²SCAN the crystal has no gap, so any laser would be in resonance.", "A separate calculation of its harmonic spectrum, by frozen waves, found no imaginary mode at its own wavevectors.", "The remaining notes are on the crystal's structure and ground state.", "Another structure of this formula, one from Alexandria in space group Fm-3m, lies 35 meV per atom below the crystal."]}, "run_times": {"this_property": ["r²SCAN finite-difference Γ-point phonons with their ground state (8 atoms, 1,200 k-points, spin-polarised): 30 min on 16 vCPUs (Intel Xeon)."]}}